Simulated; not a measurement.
{"formula": "Y6Zn5In", "space_group": "Immm", "property": "orbital make-up of the electronic states", "method": {"name": "r²SCAN, with Löwdin's projections of the states", "program": "our DFT code", "known_error": "In our tests on 61 crystals, our DFT code and VASP agreed within 0.05 eV on a centre and 1 point on a share nine times in ten, but another choice of orbitals often changes a share by 10 to 60% of itself, and typically moves a centre by 0.1 eV, or by 0.3 for an early metal's d and 0.7 for a metal's p."}, "notes": ["Our DFT code projects the states on free atoms' orbitals, made orthogonal by Löwdin's method, and our own script averages over energy, so counts and shares are approximate.", "A shell's centre is the mean energy of the middle 80% of its filled states, over all its element's atoms, and its marks are the means around their 10% and 90% points. Its count includes its share of the bonds, so a formally empty shell has one too.", "In our tests against measurement (in arXiv:1505.05245 and arXiv:2007.11150), r²SCAN put the d states of Zn and Cd 1.6 to 3.2 eV too high.", "Energies are from the Fermi level, and states are counted down to −17 eV. A shell may have gaps between its marks, so its centre is a mean and needn't be a level. Weight in a distant band can pull a mark far out, and the centre too.", "Densities of states are of both spins, and are converged to about 5%, except beside narrow peaks and in dips. Those at the Fermi level are averaged over about 0.1 eV, so beside a steep edge they take in its tail.", "The rest of the states lies in shells that aren't named, such as most elements' outer s, or in no orbital, as between the atoms. Most metals' empty p shells aren't projected on, so their neighbours' counts and shares take in part of that weight.", "The d shell of Y is wide enough to take in part of the neighbours' states, so its weight in the filled states and at the Fermi level can be too high.", "These states are calculated without spin–orbit coupling, which would split In 5p."], "values": {"filled_shells": {"Y 4d": {"electrons_per_atom": 2.4, "centre_eV": -1.75, "lower_mark_eV": -4.8, "upper_mark_eV": -0.2}, "Zn 3d": {"electrons_per_atom": 9.9, "centre_eV": -7.18, "lower_mark_eV": -7.3, "upper_mark_eV": -7.1}, "In 5s": {"electrons_per_atom": 1.2, "centre_eV": -5.86, "lower_mark_eV": -7.2, "upper_mark_eV": -3.6}, "In 5p": {"electrons_per_atom": 2.8, "centre_eV": -1.88, "lower_mark_eV": -4.7, "upper_mark_eV": -0.5}}, "states_at_the_fermi_level_per_eV_per_atom": 0.83, "mean_states_per_eV_per_atom_in_ranges_from_the_fermi_level": {"−1.5 to 0 eV": 0.67, "−0.3 to 0 eV": 0.74, "0 to 0.3 eV": 0.78, "0 to 1.5 eV": 0.7}, "shares_at_the_fermi_level_percent": {"Y 4d": 80, "In 5p": 3, "Zn 3d": 1, "the rest": 15}, "states_at_the_fermi_level_per_eV_per_atom_of_its_element": {"Y 4d": 1.34, "Zn 3d": 0.023, "In 5s": 0.028, "In 5p": 0.32}}, "structure": {"cell": {"a": 5.082, "b": 7.231, "c": 15.246}, "sites": [["Y", "4g", 0, 0.2388, 0], ["Y", "8l", 0, 0.2558, 0.3293], ["Zn", "2b", 0, 0.5, 0.5], ["Zn", "4i", 0, 0, 0.1675], ["Zn", "4j", 0.5, 0, 0.335], ["In", "2c", 0.5, 0.5, 0]], "relaxed_in": "r²SCAN", "starting_structure": "a calculated one from the Alexandria database"}, "ground_state": {"method": "r²SCAN", "program": "our DFT code", "energy_above_hull_meV_per_atom": 13, "magnetic_order": "none"}, "notes_on_the_results": {"notes": ["Within 1.5 eV of the Fermi level the density of states, per eV and atom and averaged over about 0.1 eV, is highest (1.33) at +1.45 eV. Within 1.5 eV of the Fermi level it is lowest (0.22) at +0.80 eV."]}, "run_times": {"this_property": ["Our DFT code, r²SCAN single point with density of states (12 atoms, 8×8×8 k-mesh, 14×14×14 k-mesh for the density of states): 66 s on 16 vCPUs (AMD EPYC)."]}}